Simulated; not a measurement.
{"formula": "Co3IrSe8", "space_group": "C2/m", "property": "optical response and colour of a metal", "method": {"name": "r²SCAN+rVV10", "program": "dft", "known_error": "In our tests on 21 metals, its reflectance near 633 nm missed the measured one by 4 percentage points in the median, but by 19 to 28 in copper, TiN and AuAl₂, and in an earlier test by 38 in VN."}, "notes": ["The spectrum is that of independent particles, without local fields or spin–orbit coupling. The free electrons' damping isn't calculated, but taken as 0.1 eV. The transitions between bands are smeared by 0.1 eV, and their lifetimes, which would smooth peaks and dips, are left out.", "A reflectance is a flat surface's at normal incidence, and the colour is that of its mirror reflection in daylight. They and ε are means over polarisations. The film is free-standing and has that mean ε, and the sunlight is AM1.5G. The sphere is far smaller than the wavelength, and a value for a range is a mean over photon energy.", "Local fields would change ε most for light polarised perpendicular to its layers.", "The lowest plasmon is taken as the first energy at which ε₁ rises through zero with an ε₂ under 2, or under 5 if that zero is sharp. The strongest peak of energy loss can lie far higher. Over 8 eV ε₁ often grazes zero, so the plasmon can be many eV wide, and another zero could have counted. Its energy hasn't been tested against measurement."], "values": {"unscreened_plasma_energy_of_free_electrons_eV": 3.51, "least_unscreened_plasma_energy_over_polarisations_eV": 2.71, "polarisation_of_plasmon_and_onset": "in the direction in which the crystal conducts best", "lowest_plasmon_eV": 21.78, "interband_onset_eV": null, "reflectance_percent": {"450 nm": 47, "550 nm": 48, "633 nm": 47, "650 nm": 46}, "permittivity_at_633_nm": {"ε1": 2.7, "ε2": 16}, "interband_ε2": {"0.5 eV": 43, "0.75 eV": 25, "1 eV": 26, "1.25 eV": 22, "1.5 eV": 16, "2 eV": 16, "3 eV": 10, "5 eV": 5.9}, "colour_CIELAB": {"L*": 74, "a*": 0, "b*": 1, "C*": 1}, "sunlight_absorbed_by_an_opaque_piece_percent": 46, "daylight_through_a_10_nm_film_percent": 30, "width_of_hyperbolic_range_eV": 0.0, "absorption_of_a_small_sphere_in_water_um2_per_um3": {"400 to 700 nm": 18, "700 to 1350 nm": 7.3}, "mean_interband_ε2_from_800_to_2500_nm": 25}, "structure": {"cell": {"a": 10.288, "b": 7.029, "c": 7.972, "beta": 130.39}, "sites": [["Co", "2a", 0, 0, 0], ["Co", "4f", 0.25, 0.25, 0.5], ["Ir", "2b", 0, 0.5, 0], ["Se", "4i", 0.0471, 0, 0.3329], ["Se", "4i", 0.4511, 0, 0.6553], ["Se", "8j", 0.2116, 0.2414, 0.1727]], "relaxed_in": "r²SCAN+rVV10", "starting_structure": "a calculated one from the Alexandria database"}, "ground_state": {"method": "r²SCAN+rVV10", "program": "dft", "energy_above_hull_meV_per_atom": 75, "magnetic_order": "none"}, "notes_on_the_results": {"notes": ["The free electrons' plasma energy is 3.51 eV (4.0 nearly perpendicular to the ab plane, 3.7 along b and 2.7 at 7° from a). The plasmon is given for light polarised in the direction in which the crystal conducts best. That polarisation's ε₁ first rises through zero at 1.68 eV, but with an ε₂ of 14 that is too damped to count as a plasmon. The lowest zero that is sharp, or has little loss, is the plasmon at 21.78 eV.", "For light polarised in the direction in which the crystal conducts best, the ε₂ of the transitions between bands is already over 1 at 0.3 eV, the lowest energy that is looked at, so no onset is given. A clear window, in which it stays under 1 just above the plasmon, is looked for only where the plasmon lies under 5 eV.", "At 633 nm, depending on the polarisation, the reflectance runs from 42 to 50%, a contrast of 9 points by the unrounded values.", "The absorption of a small sphere of it in water has no strong, clear peak between 0.5 and 5 eV, but rises to 78 μm² per μm³ by 5 eV. The sphere's plasmon needs ε₁ near −3.5 and a small ε₂.", "From 2.10 eV to 4.65 eV, ε₁ is negative for one polarisation and positive for another, and that is the widest of several such stretches. But to count as hyperbolic it has to be larger in size than ε₂ in both, and no such range is 0.05 eV wide. Within that stretch it comes nearest at 3.02 eV, where ε is −3.6 + 11i along b and 2.6 + 8.1i at 4° from a."]}, "run_times": {"this_property": ["r²SCAN+rVV10 single point with independent-particle optics (12 atoms, 252 k-points, 185 bands, k·p interpolation between the k-points): 80 s on 16 vCPUs (Intel Xeon)."]}}